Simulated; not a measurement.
{"formula": "CaMg14TiO16", "space_group": "Pmmm", "property": "effective masses", "method": {"name": "r²SCAN+U without spin–orbit coupling or phonons, as the bare bands' conductivity masses, averaged over each edge's carriers at 300 K", "program": "The DFT code and BoltzTraP2 26.3.1"}, "notes": ["A carrier's mass is the harmonic mean over directions.", "The distance to the next band is the least at one k-point, among the states within 0.1 eV of the edge.", "The moments are held in their order, which a real crystal may have lost at 300 K. Another order, even of nearly the same energy, can halve or double a heavy mass.", "Values are capped at 50 mₑ. A heavier mass is only rough, and the interpolation's noise can make it far too light.", "The calculated cell is nearly 32 copies of a smaller one. That folds the bands, so the next band can be the same one, brought from another wavevector.", "These masses can depend strongly on the U, and with the same U two codes differed by a quarter in one of our tests. Real carriers in such a crystal may hop as small polarons, which are left out.", "The remaining notes are on the crystal's structure and ground state.", "In our tests on oxides, the gap in r²SCAN with a U missed measured ones by 0.5 eV on average, and was about as often too wide as too narrow.", "r²SCAN+U can choose the wrong magnetic order, or give one to a crystal that really has none."], "caution": "Some of these results are doubtful; see the notes after them.", "structure": {"cell": {"a": 4.278, "b": 8.544, "c": 8.547}, "sites": [["Ca", "1a", 0, 0, 0], ["Mg", "1e", 0, 0.5, 0], ["Mg", "1g", 0, 0.5, 0.5], ["Mg", "2o", 0.5, 0.2568, 0], ["Mg", "2p", 0.5, 0.253, 0.5], ["Mg", "2s", 0.5, 0, 0.2515], ["Mg", "2t", 0.5, 0.5, 0.2508], ["Mg", "4u", 0, 0.255, 0.2532], ["Ti", "1c", 0, 0, 0.5], ["O", "1b", 0.5, 0, 0], ["O", "1d", 0.5, 0, 0.5], ["O", "1f", 0.5, 0.5, 0], ["O", "1h", 0.5, 0.5, 0.5], ["O", "2m", 0, 0.2642, 0], ["O", "2n", 0, 0.2622, 0.5], ["O", "2q", 0, 0, 0.2573], ["O", "2r", 0, 0.5, 0.2508], ["O", "4v", 0.5, 0.2494, 0.2501]], "relaxed_in": "r²SCAN+U (U = 1.4 eV on Ti)", "starting_structure": "a calculated one from the Alexandria database"}, "values": {"electron_mass_mₑ": 0.37, "electron_masses_by_direction_mₑ": {"along b": 0.36, "along a": 0.37, "along c": 0.38}, "electron_density_of_states_mass_mₑ": 0.37, "effective_density_of_conduction_states_at_300_K_per_cm3": 5.5e+18, "distance_to_the_next_conduction_band_of_its_spin_eV": 0.55, "hole_mass_mₑ": "over 50", "hole_masses_by_direction_mₑ": {"along b": "over 50", "along c": "over 50", "along a": "over 50"}, "hole_density_of_states_mass_mₑ": 21, "effective_density_of_valence_states_at_300_K_per_cm3": 2.4e+21, "distance_to_the_next_valence_band_of_its_spin_eV": 0.1}, "ground_state": {"method": "r²SCAN+U", "program": "dft", "energy_above_hull_meV_per_atom": 70, "magnetic_order": "antiferromagnetic"}, "notes_on_the_results": {"notes": ["Holes: 330 mₑ along b, 440 along c and 840 along a, with a harmonic mean of 460. Their density-of-states mass, with all bands and valleys, is 21.2 mₑ. At the edge's own wavevector, the next band of its spin lies 0.15 eV lower. Among the states within 0.1 eV of the edge, that vertical distance falls to about 0.10 eV.", "The remaining notes are on the crystal's structure and ground state.", "The lowest calculated mixture of competing phases rests on the fitted energy of Ti, with which that metal's compounds are usually off by 0.1 eV for each of its atoms, and seldom by over 0.3. Alloys and other metal-rich compounds of Ti are left out in r²SCAN+U, and one of them might lower the mixture."], "on_the_method": {"known_error": "We have no test on magnets or on bands as narrow as its holes', whose masses depend strongly on the functional and the U, and whose real carriers often hop as small polarons."}}, "run_times": {"this_property": ["r²SCAN+U single point with band energies, 6 runs (64 atoms, 72 k-points, spin-polarised): from 64 s (bands at 33 k-points) to 10 min (bands at 320 k-points) on 16 vCPUs, summing to 23 min.", "BoltzTraP2, band interpolation and Boltzmann transport (64 atoms, 6 bands, 168 irreducible k-points): 7 s on 4 vCPUs (Intel Xeon).", "Together these used 6.1 vCPU-hours."]}}